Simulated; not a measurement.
{"formula": "NdV2O6(IO3)", "space_group": "Pbcm", "property": "electric field gradients and quadrupole couplings", "method": {"name": "r²SCAN", "program": "our DFT code", "known_error": "In our tests on 74 crystals, 83 quadrupole couplings of various elements lay typically 10% from the measured ones, and within 25% four times in five, though small ones can be far off."}, "notes": ["The gradients are for atoms at rest. Vzz is the tensor's principal value of largest size. A coupling is the size of eQVzz/h, for the isotope's tabulated quadrupole moment Q (Stone, IAEA, INDC(NDS)-0833, 2021). A site's number counts its element's sites in the structure's order.", "Spin–orbit coupling is left out, which can move the gradients at and beside I. In our tests it moved some heavy elements' by next to nothing, and Bi's in Bi₂Se₃ by over half.", "Any hyperfine field from the 4f moments of Nd is left out.", "The remaining notes are on the crystal's structure and ground state.", "Nd is calculated as trivalent, with its 4f electrons held in the core, so their moment and levels are left out. Its PAW file is pslibrary's, regenerated with an added f projector that was set by agreement with VASP.", "The gap in r²SCAN is usually too narrow, but the 4f levels that are left out, above all Pr's and Tb's, can really lie inside a wide gap, and make the real one narrower still.", "The ground state's values with spin–orbit coupling are our DFT code's without it, plus the changes that VASP finds in r²SCAN, since our DFT code can't add it with our PAW files that hold 4f electrons in the core."], "caution": "Some of these results are doubtful; see the notes after them.", "structure": {"cell": {"a": 7.03, "b": 14.463, "c": 7.221}, "sites": [["Nd", "4d", 0.1486, 0.0476, 0.25], ["V", "4c", 0.4645, 0.25, 0], ["V", "4d", 0.1804, 0.7715, 0.25], ["I", "4d", 0.2971, 0.4445, 0.25], ["O", "4c", 0.7397, 0.25, 0], ["O", "4d", 0.0108, 0.6942, 0.25], ["O", "4d", 0.083, 0.8751, 0.25], ["O", "4d", 0.4682, 0.779, 0.25], ["O", "4d", 0.4749, 0.9993, 0.25], ["O", "8e", 0.1741, 0.5109, 0.0704], ["O", "8e", 0.3309, 0.1584, 0.0446]], "relaxed_in": "r²SCAN", "starting_structure": "a measured one from the Crystallography Open Database"}, "values": {"sites": {"Nd": {"Vzz_1e21_V_per_m2": null}, "V1": {"Vzz_1e21_V_per_m2": 4.05, "asymmetry": 0.16, "isotope": "51V", "quadrupole_coupling_size_MHz": 5.09, "highest_NQR_line_MHz": 1.09}, "V2": {"Vzz_1e21_V_per_m2": -4.95, "asymmetry": 0.34, "isotope": "51V", "quadrupole_coupling_size_MHz": 6.23, "highest_NQR_line_MHz": 1.32}, "I": {"Vzz_1e21_V_per_m2": -53.1, "asymmetry": 0.08, "Vzz_axis": "along b", "isotope": "127I", "quadrupole_coupling_size_MHz": 884, "highest_NQR_line_MHz": 265}, "O1": {"Vzz_1e21_V_per_m2": -4.98, "asymmetry": 0.8, "isotope": "17O", "quadrupole_coupling_size_MHz": 3.08, "highest_NQR_line_MHz": 0.842}, "O2": {"Vzz_1e21_V_per_m2": -3.69, "asymmetry": 0.71, "isotope": "17O", "quadrupole_coupling_size_MHz": 2.28, "highest_NQR_line_MHz": 0.634}, "O3": {"Vzz_1e21_V_per_m2": -3.26, "asymmetry": 0.08, "isotope": "17O", "quadrupole_coupling_size_MHz": 2.02, "highest_NQR_line_MHz": 0.605}, "O4": {"Vzz_1e21_V_per_m2": 4.05, "asymmetry": 0.98, "isotope": "17O", "quadrupole_coupling_size_MHz": 2.51, "highest_NQR_line_MHz": 0.666}, "O5": {"Vzz_1e21_V_per_m2": 14.2, "asymmetry": 0.19, "isotope": "17O", "quadrupole_coupling_size_MHz": 8.77, "highest_NQR_line_MHz": 2.61}, "O6": {"Vzz_1e21_V_per_m2": 13.2, "asymmetry": 0.19, "isotope": "17O", "quadrupole_coupling_size_MHz": 8.18, "highest_NQR_line_MHz": 2.44}, "O7": {"Vzz_1e21_V_per_m2": -4.24, "asymmetry": 0.51, "isotope": "17O", "quadrupole_coupling_size_MHz": 2.63, "highest_NQR_line_MHz": 0.753}}}, "ground_state": {"method": "r²SCAN", "program": "our DFT code", "energy_above_hull_meV_per_atom": 0, "magnetic_order_without_4f_moments": "none"}, "notes_on_the_results": {"notes": ["In 10²¹ V/m², Vzz comes out as +3.0 (asymmetry 0.80) at Nd. That isn't given as a value, since the 4f electrons are frozen as a round shell, which leaves out their own gradient.", "Among the atoms of I, Vzz lies along 2 different directions.", "By Löwdin's projections, I's p orbital along the axis of Vzz holds 1.13 electrons, and the two across it 0.83 each on average. These counts move charge from anions to cations, so they compare only between sites with like neighbours, and to about 0.03 electron. In our tests such counts followed large changes of a gradient, but not always those of about 10%.", "Where the asymmetry is near 1, Vzz's sign and axis say little."]}, "run_times": {"this_property": ["Our DFT code, r²SCAN single point with electric field gradients (52 atoms, 60 k-points): 50 s on 16 vCPUs (Intel Xeon).", "Our DFT code, r²SCAN single point (52 atoms, 60 k-points): 31 s on 16 vCPUs (AMD EPYC).", "Together these used 22 vCPU-minutes."]}}